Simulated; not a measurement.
{"series": "Ions by the loss of nBu from Al(nBu)X, in the gas", "what_changes": "the ligand X", "about": "These values are gathered from the members' own records, and the series may have further members that aren't given here. A pair of members is compared in the methods that have both. The methods disagree on it if two put it in opposite orders, each by more than any stated margin, and it's otherwise too close to tell if one is within that margin. Signs are counted likewise. A percentage is null where the mean size is within the margin. Agreement between methods doesn't show that they're right.", "quantities": [{"quantity": "the threshold at 0 K of dissociative attachment, with the electron on what is lost, in eV", "methods_and_checks": ["A threshold is the least energy that an electron has to bring for the parts at rest, with no barrier or resonance calculated, and a negative one means that the step gives out energy. Single points in PySCF, in a triple-zeta basis with diffuse functions (quadruple zeta for CCSD(T)), on ωB97X-D3(BJ) structures, with a shared spin–orbit shift and, unless the value is vertical, zero-point energy. A member may never have been made. Each ion has the lowest form that any start reached. Other isomers weren't searched for, and may lie lower. Thresholds of attachment aren't checked against measurements."], "members": [{"member": "e⁻ + AlH(nBu) → AlH + nBu⁻ (X = H)", "ωB97M-V": 1.67, "PBE0-D3(BJ)": 2.05, "r²SCAN-D4": 2.1, "B2GP-PLYP-D3(BJ)": 1.88, "CCSD(T)": 1.73}, {"member": "e⁻ + AlMe(nBu) → AlMe + nBu⁻ (X = Me)", "ωB97M-V": 1.59, "PBE0-D3(BJ)": 1.94, "r²SCAN-D4": 1.98, "B2GP-PLYP-D3(BJ)": 1.77, "CCSD(T)": 1.62}], "agreement": {"margin": 0.05, "all methods": {"on_each_member's_sign": {"agree": 2, "disagree": 0}, "on_each_pair's_order": {"agree": 1, "disagree": 0}}, "PBE0-D3(BJ) against ωB97M-V": {"on_each_member's_sign": {"agree": 2, "disagree": 0}, "on_each_pair's_order": {"agree": 1, "disagree": 0}, "mean_difference": 0.365, "mean_absolute_difference_as_percent_of_the_mean_size": 22.4, "mean_absolute_difference_in_changes_between_members_as_percent_of_their_mean_size": 37.5}, "r²SCAN-D4 against ωB97M-V": {"on_each_member's_sign": {"agree": 2, "disagree": 0}, "on_each_pair's_order": {"agree": 1, "disagree": 0}, "mean_difference": 0.41, "mean_absolute_difference_as_percent_of_the_mean_size": 25.2, "mean_absolute_difference_in_changes_between_members_as_percent_of_their_mean_size": 50.0}, "B2GP-PLYP-D3(BJ) against ωB97M-V": {"on_each_member's_sign": {"agree": 2, "disagree": 0}, "on_each_pair's_order": {"agree": 1, "disagree": 0}, "mean_difference": 0.195, "mean_absolute_difference_as_percent_of_the_mean_size": 12.0, "mean_absolute_difference_in_changes_between_members_as_percent_of_their_mean_size": 37.5}, "CCSD(T) against ωB97M-V": {"on_each_member's_sign": {"agree": 2, "disagree": 0}, "on_each_pair's_order": {"agree": 1, "disagree": 0}, "mean_difference": 0.045, "mean_absolute_difference_as_percent_of_the_mean_size": 2.8, "mean_absolute_difference_in_changes_between_members_as_percent_of_their_mean_size": 37.5}}}, {"quantity": "the threshold at 0 K of dissociative ionisation, in eV", "methods_and_checks": ["A threshold is the least energy that an electron has to bring for the parts at rest, with no barrier or resonance calculated, and a negative one means that the step gives out energy. Single points in PySCF, in a triple-zeta basis with diffuse functions (quadruple zeta for CCSD(T)), on ωB97X-D3(BJ) structures, with a shared spin–orbit shift and, unless the value is vertical, zero-point energy. A member may never have been made. Each ion has the lowest form that any start reached. Other isomers weren't searched for, and may lie lower. The check that follows covers only the members that are marked as within it. On 16 measured thresholds of dissociative ionisation (of halomethanes, three hydrides and three carbonyls), ωB97M-V is off by a mean of 0.25 eV (2.1%), which passes the limit of 3% that was set beforehand, as do its trends."], "members": [{"member": "e⁻ + AlH(nBu) → AlH⁺ + nBu + 2 e⁻ (X = H)", "ωB97M-V": 9.85, "PBE0-D3(BJ)": 10.01, "r²SCAN-D4": 9.92, "B2GP-PLYP-D3(BJ)": 9.88, "CCSD(T)": 10.03}, {"member": "e⁻ + AlMe(nBu) → AlMe⁺ + nBu + 2 e⁻ (X = Me)", "ωB97M-V": 9.29, "PBE0-D3(BJ)": 9.42, "r²SCAN-D4": 9.35, "B2GP-PLYP-D3(BJ)": 9.34, "CCSD(T)": 9.49}], "agreement": {"margin": 0.05, "all methods": {"on_each_member's_sign": {"agree": 2, "disagree": 0}, "on_each_pair's_order": {"agree": 1, "disagree": 0}}, "PBE0-D3(BJ) against ωB97M-V": {"on_each_member's_sign": {"agree": 2, "disagree": 0}, "on_each_pair's_order": {"agree": 1, "disagree": 0}, "mean_difference": 0.145, "mean_absolute_difference_as_percent_of_the_mean_size": 1.5, "mean_absolute_difference_in_changes_between_members_as_percent_of_their_mean_size": 5.4}, "r²SCAN-D4 against ωB97M-V": {"on_each_member's_sign": {"agree": 2, "disagree": 0}, "on_each_pair's_order": {"agree": 1, "disagree": 0}, "mean_difference": 0.065, "mean_absolute_difference_as_percent_of_the_mean_size": 0.7, "mean_absolute_difference_in_changes_between_members_as_percent_of_their_mean_size": 1.8}, "B2GP-PLYP-D3(BJ) against ωB97M-V": {"on_each_member's_sign": {"agree": 2, "disagree": 0}, "on_each_pair's_order": {"agree": 1, "disagree": 0}, "mean_difference": 0.04, "mean_absolute_difference_as_percent_of_the_mean_size": 0.4, "mean_absolute_difference_in_changes_between_members_as_percent_of_their_mean_size": 3.6}, "CCSD(T) against ωB97M-V": {"on_each_member's_sign": {"agree": 2, "disagree": 0}, "on_each_pair's_order": {"agree": 1, "disagree": 0}, "mean_difference": 0.19, "mean_absolute_difference_as_percent_of_the_mean_size": 2.0, "mean_absolute_difference_in_changes_between_members_as_percent_of_their_mean_size": 3.6}}}]}